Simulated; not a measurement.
{"formula": "Na2Cr2SnS6", "space_group": "C2/m", "property": "magnetic ground state among collinear orders", "method": {"name": "r²SCAN", "program": "dft", "known_error": "On insulators without a U in our tests, it told rightly whether a magnet has a net moment or is an antiferromagnet in 124 of 135, missed measured ordered moments by 0.4 μB on average, and gave an order to 9 of 22 that really have none. Its competing phases and elements may have used any of our builds. Put on one zero, their energies agreed within 0.13 meV per atom in nine of ten, but about one magnetic run in fifty ended in another state."}, "notes": ["The moments are spins alone, and a site's is that within a sphere whose radius is about 0.4 of its atom's shortest bond.", "A label such as S2 counts that element's sites, in the structure's order.", "The values with spin–orbit coupling rest on a further run, with no atom moved and the spins started along c. All the others leave it out."], "caution": "Some of these results are doubtful; see the notes after them.", "values": {"magnetic_order": "antiferromagnetic", "kind_of_order_is_decided_in_this_method": true, "net_moment_μB_per_formula_unit": 0.0, "site_moments_μB": {"Cr": [2.76, -2.76], "S2": [0.06, -0.06]}, "with_spin_orbit": {"sizes_of_spin_moments_μB": {"Cr": 2.76}}, "without_it_on_the_same_k_points": {"sizes_of_spin_moments_μB": {"Cr": 2.76}}, "list_of_orders": [{"order": "the ground state's order (spins opposed in none of the Cr–Cr pairs at 3.57 Å, all at 3.63 Å and none at 6.98 Å)", "energy_meV_per_magnetic_atom": -7.3}, {"order": "spins opposed in none of the Cr–Cr pairs at 3.57 Å, all at 3.63 Å and all at 6.98 Å", "energy_meV_per_magnetic_atom": -7.1}, {"order": "spins opposed in half of the Cr–Cr pairs at 3.57 Å, none at 3.63 Å and none at 6.98 Å", "energy_meV_per_magnetic_atom": -4.5}, {"order": "spins opposed in half of the Cr–Cr pairs at 3.57 Å, none at 3.63 Å and all at 6.98 Å", "energy_meV_per_magnetic_atom": -4.4}, {"order": "parallel spins", "energy_meV_per_magnetic_atom": 0}, {"order": "spins opposed in all of the Cr–Cr pairs at 3.57 Å, none at 3.63 Å and all at 6.98 Å", "energy_meV_per_magnetic_atom": 15.7}]}, "structure": {"cell": {"a": 6.196, "b": 10.813, "c": 6.983, "beta": 106.71}, "sites": [["Na", "4g", 0, 0.1638, 0], ["Cr", "4h", 0, 0.3328, 0.5], ["Sn", "2c", 0, 0, 0.5], ["S", "4i", 0.2791, 0, 0.296], ["S", "8j", 0.2386, 0.1753, 0.7014]], "relaxed_in": "r²SCAN", "starting_structure": "a calculated one from the Alexandria database"}, "ground_state": {"method": "r²SCAN", "program": "dft", "energy_above_hull_meV_per_atom": 0}, "notes_on_the_results": {"notes": ["By their coarse meshes of k-points, the list's energies can be several meV off.", "Spins are parallel out to 3.58 Å, and opposed in all of the Cr–Cr pairs at 3.62 Å. The spins form (010) layers 1.8 to 3.6 Å apart, two up and two down.", "This is the lowest state found from 13 collinear starts. The list's distances and energies, per Cr, are from rougher runs with fewer k-points, on the structure relaxed from parallel spins. With the two compared states relaxed and with the full k-points, this state lies 8.0 meV per Cr below parallel spins. The list leaves out further states, from +0.1 up.", "Without a U, the gap in r²SCAN of a compound with moments on an open d shell can be several times too narrow."]}}